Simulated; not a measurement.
{"fragment": "cyclo[CH(SiI)CHCHCHCH]", "formula": "SiC5H5I", "face": "NbSi₂(10-12)", "about": "Part of a network of reactions for the thermal atomic layer deposition of NbSi2 on itself. The slab was cut from the crystal at rev-vdW-DF2's lattice (a = 4.810, c = 6.607 Å), and is 7.6 Å thick, with its lowest 52% of atoms held and Si outermost. In rev-vdW-DF2 it had the lowest surface energy, by only 1 to 3%, of 24 endings of 6 low-index faces that aren't polar, each in its smallest cell, at chemical potentials midway between those of the film's equilibria with its two neighbouring solids. In rev-vdW-DF2's tests of this slab with Cl, CO and an adatom, a finer k-mesh than the energies' moved an energy of adsorption by up to 0.006 eV (0.5%), a wider cell (where the site was the same) by 0.01 eV (1.0%), and more held layers by 0.03 eV (2.5%), where the percentages are of those energies' mean size.", "method": "Plane-wave PAW DFT. rev-vdW-DF2 made the structures and vibrations, from starts that learned potentials proposed, and r²SCAN+rVV10, optB88-vdW and RPBE are single points on those structures. optB88-vdW is close kin to rev-vdW-DF2, so their agreement shows little, and RPBE has no dispersion, so it binds large fragments too weakly. A star marks what is adsorbed. Each fragment is alone in its cell on a clean face, where a film that grows is crowded and rough. Energies are electronic, with no zero-point energy unless they say so. The slab is Nb27Si60, with its lowest 45 atoms held, in a cell of 1.53 nm² by 25 Å, with a dipole correction. Its k-mesh is 2×2 shifted for structures and 3×3 shifted for energies, which are extrapolated from a Gaussian smearing of 0.2 eV. Each energy had a search for lower electronic states. rev-vdW-DF2's also tested for a magnet, and the other methods have spin only where it found one. Free molecules and solids were relaxed in rev-vdW-DF2 too, in cells and meshes of their own, and each method has one cutoff for them and the slab. Atoms count as bonded within 1.22 times the sum of their covalent radii plus 0.1 Å, and hollows of different stacking aren't told apart. Wavenumbers are with the slab held still, so by the reduced mass the stretch of a bond to one of its atoms is too low, by up to about half where that atom is much the lighter.", "search": "The learned potential PET-MAD relaxed 112 starts, which were made by docking it at random sites. It then tried 96 changes to the lowest. Another learned potential relaxed 144 more starts. DFT relaxed 6 of the proposed structures.", "known_errors": ["Against 9 binding energies of H, O and small molecules on Ru, Rh and Ir, derived from measurements, the mean absolute error was 0.33 eV (29% of the mean size) in rev-vdW-DF2, 0.49 (43%) in r²SCAN+rVV10, 0.33 (29%) in optB88-vdW and 0.29 (25%) in RPBE. In rev-vdW-DF2, all of them were too strong. RPBE's error is mostly that of NH₃ and two alkanes, which it binds too weakly or not at all. In rev-vdW-DF2, 7 differences between them of over 0.2 eV (0.61 on average) were 25% off, and 100% had the right sign. So rev-vdW-DF2 missed our pass mark (0.2 eV and 25%, with differences under 50% off and 85% right in sign). Trends between faces are barely tested. No measured case had a halogen, a precursor or a large ligand, or was on Mo or a compound.", "A random 75 early fragments were searched again, about three times as hard and from another seed. In rev-vdW-DF2 that found a state over 0.1 eV lower (3% of a mean formation energy) in 6 of them, by at most 0.8 eV. The larger ones among them had had about 50 to 65 starts on PET-MAD, where later ones have 112."], "first_starts_that_became_something_else_on_PET-MAD": {"cyclo[CH(Si)CHCHCHCH]* + I*": 23, "[I][Si]1[CH]2[CH][CH][CH][CH]21*": 16, "(Cp)* + SiI*": 3, "[CH]1[CH][CH]2[Si][CH]2[CH]1* + I*": 3, "others": 2}, "formation_energy_eV": {"reaction": "HI(g) + SiH4(g) + 5 CH4(g) → cyclo[CH(SiI)CHCHCHCH]* + 10 H2(g)", "rev-vdW-DF2": 3.61, "r²SCAN+rVV10": 4.34, "optB88-vdW": 3.74, "RPBE": 5.87, "range": "2.26 eV, 51% of their mean size (0.73 eV without RPBE)", "signs": "agree"}, "in_rev-vdW-DF2": {"bonded": "I to 1 Si; Si to 2 Nb and 2 Si; C to 1 Si (×2); C to 1 Nb (×2)", "bonds_to_the_slab_Å": {"I1–Si(s)": [3.08], "Si2–Nb(s)": [2.61, 2.69], "Si2–Si(s)": [2.65, 2.91], "C5–Si(s)": [1.94], "C7–Nb(s)": [2.77], "C9–Nb(s)": [2.8], "C11–Si(s)": [1.95]}, "own_bonds_Å": {"I1–Si2": 2.61, "Si2–C3": 1.95, "C3–C5": 1.55, "C5–C7": 1.5, "C7–C9": 1.37, "C3–C11": 1.54, "C9–C11": 1.5}, "bader_charge_e": -1.55, "bader_charges_e": {"I1": -0.43, "Si2": 0.64, "C3": -0.57, "C5": -0.58, "C7": -0.14, "C9": -0.13, "C11": -0.56}, "work_function_eV": {"clean": 4.98, "with_it": 4.7}, "d_band_centre_of_the_bonded_atoms_when_clean_eV": 0.62, "largest_move_of_a_slab_atom_Å": 0.25, "poses_and_their_eV_above_it_on_the_structures_mesh": [["I to 1 Si; Si to 2 Nb and 2 Si; C to 1 Si (×2); C to 1 Nb (×2)", 0.0], ["Si to 1 Nb and 3 Si; C to 1 Si (×2); C to 1 Nb (×2)", 0.17], ["Si to 1 Nb and 2 Si; C to 1 Nb and 1 Si; C to 1 Nb (×2); C to 1 Si", 0.18], ["I to 1 Nb and 1 Si; Si to 1 Nb and 2 Si; C to 1 Si; C to 1 Nb", 0.34], ["Si to 1 Nb and 2 Si; C to 1 Nb and 1 Si; C to 1 Si", 0.5]], "structure_Å": "I1 0.00 0.00 2.99; Si2 -1.44 -1.04 1.07; C3 -3.00 -1.68 2.06; H4 -2.88 -1.43 3.13; C5 -4.31 -1.07 1.49; H6 -4.67 -0.21 2.07; C7 -5.26 -2.22 1.43; H8 -6.34 -2.10 1.33; C9 -4.62 -3.41 1.64; H10 -5.10 -4.39 1.73; C11 -3.14 -3.20 1.84; H12 -2.68 -3.82 2.62; Si(s) 0.77 -0.06 0.01; Nb(s) -1.62 0.44 -1.17; Nb(s) -0.22 -2.44 -0.75; Si(s) -3.94 -0.48 -0.32; Nb(s) -4.89 -3.19 -1.14; Si(s) -2.49 -3.69 0.07"}, "run_times": ["a search for a fragment's poses with the learned potential PET-MAD (99 atoms): 893 s on 16 vCPUs (AMD EPYC).", "relaxations with a learned potential, and not DFT (99 atoms): 20 s on one shared H100.", "rev-vdW-DF2 relaxation of a slab, 7 runs (87 to 99 atoms): 33 to 342 s each on 16 vCPUs (AMD EPYC, Intel Xeon).", "rev-vdW-DF2 single point on a slab, with a search for lower electronic states, 3 runs (87 to 99 atoms): 16 to 326 s each on 16 vCPUs (AMD EPYC, Intel Xeon).", "r²SCAN+rVV10 single point on a slab, with a search for lower electronic states, 2 runs (87 to 99 atoms): 89 to 131 s each on 16 vCPUs (AMD EPYC).", "optB88-vdW single point on a slab, with a search for lower electronic states, 2 runs (87 to 99 atoms): 48 to 54 s each on 16 vCPUs (AMD EPYC).", "RPBE single point on a slab, with a search for lower electronic states, 2 runs (87 to 99 atoms): 24 to 63 s each on 16 vCPUs (AMD EPYC, Intel Xeon).", "rev-vdW-DF2 force constants of an adsorbate by finite differences in the DFT code, 2 runs (99 atoms): 532 to 654 s each on 16 vCPUs (AMD EPYC)."]}